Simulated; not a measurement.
{"formula": "V2MnIr2CuAl2", "space_group": "P-4m2", "property": "magnetic ground state among collinear orders", "method": {"name": "r²SCAN", "program": "dft", "known_error": "On metals of V to Ni other than oxides and halides in our tests, it told rightly whether a magnet has a net moment or is an antiferromagnet in 82 of 96, made strong magnets' net moments 14% too large on average, and gave moments to 13 of 22 that have no magnetic order. Its competing phases and elements may have used any of our builds. Put on one zero, their energies agreed within 0.13 meV per atom in nine of ten, but about one magnetic run in fifty ended in another state."}, "notes": ["The moments are spins alone, and a site's is that within a sphere whose radius is about 0.4 of its atom's shortest bond.", "A label such as Ir2 counts that element's sites, in the structure's order.", "The values with spin–orbit coupling rest on a further run, with no atom moved and the spins started along c. All the others leave it out.", "Plain r²SCAN's moments in the antiferromagnetic metals that we tested were about right where the measured ones are large, but 1 to 2 μB too high where those are about 2 μB or less. Plain r²SCAN also gives moments, small or large, to many metals that have no magnetic order."], "caution": "Some of these results are doubtful; see the notes after them.", "values": {"magnetic_order": "antiferromagnetic", "kind_of_order_is_decided_in_this_method": true, "net_moment_μB_per_formula_unit": 0.0, "site_moments_μB": {"Mn": [3.23, -3.23], "Ir2": [0.11, -0.11]}, "with_spin_orbit": {"sizes_of_spin_moments_μB": {"Mn": 3.22}}, "without_it_on_the_same_k_points": {"sizes_of_spin_moments_μB": {"Mn": 3.22}}, "list_of_orders": [{"order": "the ground state's order (spins opposed in all of the Mn–Mn pairs at 4.24 Å and none at 5.96 Å)", "energy_meV_per_magnetic_atom": -56}, {"order": "spins opposed in all of the Mn–V pairs at 2.56 Å, none of the V–V pairs at 4.24 Å, none of the Mn–Mn pairs at 4.24 Å, all of the V–V pairs at 4.32 Å and all of the Mn–Mn pairs at 5.96 Å (1.0 μB on V)", "energy_meV_per_magnetic_atom": -43}, {"order": "spins opposed in all of the Mn–Mn pairs at 4.24 Å and all at 5.96 Å", "energy_meV_per_magnetic_atom": -14.3}, {"order": "parallel spins on Mn with V opposed (0.9 μB on V)", "energy_meV_per_magnetic_atom": 0}, {"order": "Mn opposed to V (spins opposed in all of the Mn–V pairs at 2.56 Å, none of the V–V pairs at 4.24 Å, none of the Mn–Mn pairs at 4.24 Å, none of the V–V pairs at 4.32 Å and none of the Mn–Mn pairs at 5.96 Å) (0.6 μB on V and 1.5 μB on Mn)", "energy_meV_per_magnetic_atom": 95}]}, "structure": {"cell": {"a": 4.236, "c": 5.968}, "sites": [["V", "2g", 0, 0.5, 0.2452], ["Mn", "1a", 0, 0, 0], ["Ir", "1b", 0.5, 0.5, 0], ["Ir", "1d", 0, 0, 0.5], ["Cu", "1c", 0.5, 0.5, 0.5], ["Al", "2g", 0, 0.5, 0.7424]], "relaxed_in": "r²SCAN", "starting_structure": "a calculated one from the Open Quantum Materials Database"}, "ground_state": {"method": "r²SCAN", "program": "dft", "energy_above_hull_meV_per_atom": 88}, "notes_on_the_results": {"notes": ["By their coarse meshes of k-points, the list's energies can be several meV off.", "Spins are opposed in all of the Mn–Mn pairs at 4.24 Å and in none at 5.97 Å. The spins form alternating (110) layers, 3.0 Å apart.", "This is the lowest state found from eight collinear starts. The list's distances and energies, per Mn, are from rougher runs with fewer k-points, on the structure relaxed from parallel spins. With the two compared states relaxed and with the full k-points, this state lies 75 meV per Mn below the state whose large Mn spins are parallel. The list leaves out further states, from +37 up."]}}